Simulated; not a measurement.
{"formula": "AgNbO3", "space_group": "Pbcm", "property": "orbital make-up of the electronic states", "method": {"name": "r²SCAN, with Löwdin's projections of the states", "program": "our DFT code", "known_error": "In our tests on 61 crystals, our DFT code and VASP agreed within 0.05 eV on a centre and 1 point on a share nine times in ten, but another choice of orbitals often changes a share by 10 to 60% of itself, and typically moves a centre by 0.1 eV, or by 0.3 for an early metal's d and 0.7 for a metal's p."}, "notes": ["Our DFT code projects the states on free atoms' orbitals, made orthogonal by Löwdin's method, and our own script averages over energy, so counts and shares are approximate.", "A shell's centre is the mean energy of the middle 80% of its filled states, over all its element's atoms, and its marks are the means around their 10% and 90% points. Its count includes its share of the bonds, so a formally empty shell has one too.", "What a shell has below the lowest energy that is counted, as in the 2s bands of N, O and F, is left out, so its count can be short.", "Energies are from the valence-band top, and states are counted down to −12 eV. A shell may have gaps between its marks, so its centre is a mean and needn't be a level. Weight in a distant band can pull a mark far out, and the centre too.", "The shares of the highest filled and the lowest empty state are means over any states that are degenerate with them. Those within 0.3 eV can differ, since a flatter band nearby can outweigh that state.", "The rest of the states lies in shells that aren't named, such as most elements' outer s, or in no orbital, as between the atoms. Most metals' empty p shells aren't projected on, so their neighbours' counts and shares take in part of that weight.", "The remaining notes are on the crystal's structure and ground state.", "A real form can lie above another if it is made at high pressure or temperature. DFT can also misrank two forms, as r²SCAN puts rutile above anatase, and hcp Co above bcc.", "r²SCAN puts Cu's and Ag's filled d levels too high, so such a compound's gap is typically 0.8 to 1.5 eV too narrow, and can close."], "values": {"filled_shells": {"Ag 4d": {"electrons_per_atom": 9.9, "centre_eV": -1.28, "lower_mark_eV": -3.2, "upper_mark_eV": -0.3}, "Nb 4d": {"electrons_per_atom": 2.6, "centre_eV": -4.46, "lower_mark_eV": -5.7, "upper_mark_eV": -1.8}, "O 2p": {"electrons_per_atom": 4.9, "centre_eV": -3.11, "lower_mark_eV": -5.3, "upper_mark_eV": -0.6}}, "shares_within_0.3_eV_of_the_valence_band_top_percent": {"Ag 4d": 54, "O 2p": 43, "Nb 4d": 2, "the rest": 1}, "shares_within_0.3_eV_of_the_conduction_band_bottom_percent": {"Nb 4d": 87, "O 2p": 9, "Ag 4d": 2, "the rest": 2}, "shares_of_the_highest_filled_state_percent": {"Ag 4d": 55, "O 2p": 43, "Nb 4d": 1, "the rest": 1}, "shares_of_the_lowest_empty_state_percent": {"Nb 4d": 91, "O 2p": 6, "Ag 4d": 1, "the rest": 2}}, "structure": {"cell": {"a": 5.575, "b": 5.639, "c": 15.579}, "sites": [["Ag", "4c", 0.2414, 0.25, 0], ["Ag", "4d", 0.2377, 0.2201, 0.25], ["Nb", "8e", 0.2565, 0.7182, 0.125], ["O", "4c", 0.8088, 0.25, 0], ["O", "4d", 0.3052, 0.7714, 0.25], ["O", "8e", 0.0415, 0.034, 0.6398], ["O", "8e", 0.461, 0.0413, 0.1102]], "relaxed_in": "r²SCAN", "starting_structure": "a measured one from the Crystallography Open Database"}, "ground_state": {"method": "r²SCAN", "program": "our DFT code", "energy_above_hull_meV_per_atom": 15, "magnetic_order": "none"}, "notes_on_the_results": {"notes": ["The remaining notes are on the crystal's structure and ground state.", "The crystal lies 15 meV per atom above another structure of this formula, one built by analogy in space group C2/m."]}, "run_times": {"this_property": ["Our DFT code, r²SCAN single point with density of states (40 atoms, 75 k-points, 400-point k-mesh for the density of states): 1.9 min on 16 vCPUs (AMD EPYC)."]}}